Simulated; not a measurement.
{"formula": "C12H13BF2O4", "space_group": "P-1", "property": "effective masses", "method": {"name": "r²SCAN+rVV10 without spin–orbit coupling or phonons, as the bare bands' conductivity masses, averaged over each edge's carriers at 300 K", "program": "The DFT code and BoltzTraP2 26.3.1"}, "notes": ["A carrier's mass is the harmonic mean over directions.", "The distance to the next band is the least at one k-point, among the states within 0.1 eV of the edge.", "A density-of-states mass gives the effective density of states at 300 K, and can lie under the conductivity mass where a band isn't parabolic.", "Values are capped at 50 mₑ. A heavier mass is only rough, and the interpolation's noise can make it far too light.", "Coordinates of k are in the reciprocal axes of the conventional cell.", "The remaining notes are on the crystal's structure and ground state.", "In a crystal of molecules, the gap in r²SCAN+rVV10 was typically 35 to 45% narrower than by G₀W₀ in our tests."], "structure": {"cell": {"a": 6.678, "b": 8.466, "c": 11.406, "alpha": 82.01, "beta": 80.63, "gamma": 65.34}, "sites": [["C", "2i", -0.0044, 0.2271, 0.093], ["C", "2i", 0.0203, 0.3432, 0.1597], ["C", "2i", 0.1417, 0.1682, 0.9923], ["C", "2i", 0.2121, 0.1871, 0.4825], ["C", "2i", 0.1907, 0.4012, 0.123], ["C", "2i", 0.2527, 0.3236, 0.5336], ["C", "2i", 0.282, 0.656, 0.6969], ["C", "2i", 0.315, 0.2225, 0.9554], ["C", "2i", 0.3354, 0.341, 0.0226], ["C", "2i", 0.3682, 0.0206, 0.3129], ["C", "2i", 0.4707, 0.0349, 0.784], ["C", "2i", 0.4724, 0.1584, 0.8509], ["H", "2i", 0.0454, 0.2356, 0.4568], ["H", "2i", 0.137, 0.8166, 0.8807], ["H", "2i", 0.1166, 0.0812, 0.9408], ["H", "2i", 0.1458, 0.3577, 0.6173], ["H", "2i", 0.2416, 0.0695, 0.5425], ["H", "2i", 0.2116, 0.798, 0.6806], ["H", "2i", 0.2049, 0.4931, 0.1753], ["H", "2i", 0.2168, 0.4404, 0.4724], ["H", "2i", 0.3607, 0.5955, 0.614], ["H", "2i", 0.3478, -0.0188, 0.8031], ["H", "2i", 0.4049, 0.6141, 0.7599], ["H", "2i", 0.4247, 0.2761, 0.5517], ["H", "2i", 0.4691, 0.3836, -0.0056], ["B", "2i", 0.2148, 0.8163, 0.2841], ["O", "2i", 0.1106, 0.5955, 0.7398], ["O", "2i", 0.216, 0.9621, 0.3451], ["O", "2i", 0.3769, 0.7764, 0.1766], ["O", "2i", 0.3712, 0.1384, 0.375], ["F", "2i", 0.0046, 0.8678, 0.2524], ["F", "2i", 0.2671, 0.6707, 0.3643]], "relaxed_in": "r²SCAN+rVV10", "starting_structure": "a measured one from the Crystallography Open Database"}, "values": {"electron_mass_mₑ": 19, "electron_masses_by_direction_mₑ": {"at 18° from [1−10]": 9.2, "at 18° from c": 27, "at 19° from [110]": "over 50"}, "electron_density_of_states_mass_mₑ": 13, "effective_density_of_conduction_states_at_300_K_per_cm3": 1.2e+21, "conduction_bottom_at": "zone-boundary point k = (0, 0, 0.5)", "distance_to_the_next_conduction_band_eV": 0.02, "hole_mass_mₑ": 24, "hole_masses_by_direction_mₑ": {"at 6° from [1−10]": 9.6, "at 6° from the normal to the ab plane": "over 50", "at 14° from [110]": "over 50"}, "hole_density_of_states_mass_mₑ": 13, "effective_density_of_valence_states_at_300_K_per_cm3": 1.2e+21, "valence_top_at": "zone-boundary point k = (0, 0.5, 0)", "distance_to_the_next_valence_band_eV": 0.0}, "ground_state": {"method": "r²SCAN+rVV10", "program": "dft", "energy_above_hull_meV_per_atom": 172, "magnetic_order": "none"}, "notes_on_the_results": {"notes": ["Electrons, whose edge lies at the zone-boundary point k = (0, 0, 0.5): 9.19 mₑ at 18° from [1−10], 27.3 at 18° from c and 110 at 19° from [110], with a harmonic mean of 19.4. Their density-of-states mass, with all bands and valleys, is 13.5 mₑ. At the edge's own wavevector, the next band lies 0.27 eV higher. Among the states within 0.1 eV of the edge, that vertical distance falls to about 0.02 eV.", "Holes, whose edge lies at the zone-boundary point k = (0, 0.5, 0): 9.63 mₑ at 6° from [1−10], 71 at 6° from the normal to the ab plane and 130 at 14° from [110], with a harmonic mean of 23.8. Their density-of-states mass, with all bands and valleys, is 13.3 mₑ. At the edge's own wavevector, the next band lies 0.19 eV lower. Among the states within 0.1 eV of the edge, that vertical distance falls to zero.", "The remaining notes are on the crystal's structure and ground state.", "Its volume ends 9% smaller than in the measured structure from which it began. The calculation leaves out thermal and zero-point expansion."], "on_the_method": {"known_error": "We have no test on crystals of molecules or on bands as narrow as its electrons' and holes', whose masses depend strongly on the functional, and whose real carriers often hop as small polarons."}}, "run_times": {"this_property": ["r²SCAN+rVV10 single point with band energies, 6 runs (64 atoms, 18 k-points): from 10 s (bands at 1 k-point) to 2.0 min (bands at 320 k-points) on 16 vCPUs (Intel Xeon), summing to 6.3 min.", "BoltzTraP2, band interpolation and Boltzmann transport (64 atoms, 4 bands, 458 irreducible k-points): 4 s on 4 vCPUs (Intel Xeon).", "Together these used 1.7 vCPU-hours."]}}